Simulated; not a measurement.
{"formula": "SrTiO3", "space_group": "Pm-3m", "property": "a dopant's or impurity's charge states, levels and formation energy", "of": {"defect": "As on Ti's site"}, "series": ["Guests on Ti's site in SrTiO3 (Pm-3m)", "As on Ti's site in different crystals"], "results": {"r²SCAN": {"method": {"name": "r²SCAN supercell at one k-point, searched from several starting structures in PBEsol, corrected for its size, and set against HSE06's band edges, with the energies of the states that are stable or nearly so from a larger supercell of 130 atoms", "program": "VASP 6.6.1 for the supercells and the alignment of the band edges, and our DFT code for the host's permittivities, gap in HSE06 and competing phases, with our own scripts for the search, the relaxations and the size correction", "known_error": "As it's run here, 16 levels of single donors were 0.12 eV from measured ones on average, or 39% of their mean depth. It gave no value for 4 more, which may be the harder ones. The tests of the method as it's run here weren't blind: the calculation, and our rules for which values count, were refined after results on those cases had been seen, though nothing was fitted to them. With earlier builds and no larger supercell, a blind test missed our pass mark on 20 donors, whose depths were 0.15 eV from measured ones on average (75% of the mean depth). Formation energies were checked only for 8 interstitial 3d metals in Si, and were 0.43 eV (16%) from measured ones on average, and mostly too low.", "formation_energies": "They are VASP's, all raised by 0.12 eV, which is our DFT code's difference from it on single points at a charge of +1, each with its own elements. That is because VASP's PAW files here are lighter."}, "values": {"host_band_gap_in_HSE06_eV": 3.33, "stable_charges": [1], "further_charges_may_be_stable": true, "transition_levels": [], "formation_energy_with_fermi_level_at_valence_band_top_eV": {"+1": -1.71}, "formation_energy_with_fermi_level_in_mid_gap_eV": -0.04, "growth_for_these_energies": {"favours_the_defect": "most", "chemical_potentials_from_elements_at_0_K_eV": {"As": 0.0, "Ti": -5.67}, "in_equilibrium_with": ["elemental As", "solid Sr₃(AsO₄)₂ from the Materials Project", "solid TiO₂ from the Materials Project"]}}, "bader_charges": {"method": "Bader's partition of r²SCAN's density in our DFT code, on VASP's structures and spins, in units of e. They are usually much smaller than formal charges.", "by_the_cell's_charge": {"+1": {"guest": 2.89, "atom_that_it_replaces": 2.34, "nearest_neighbours": [{"element": "O", "count": 6, "mean_charge": -1.34, "in_the_perfect_crystal": -1.32}]}, "−1": {"guest": 1.85, "atom_that_it_replaces": 2.34, "nearest_neighbours": [{"element": "O", "count": 6, "mean_charge": -1.3, "in_the_perfect_crystal": -1.32}]}}}, "second_code": {"method": "Our DFT code repeated the stable states in r²SCAN as single points on VASP's structures and spins, with its own PAW files and its own energies of the elements. It then searched each for a lower electronic state, with the spin free and the atoms held. The structures, the band edges, any change in a larger supercell and any hydrogen-like estimate are taken from the first calculation, so those aren't checked.", "formation_energy_from_the_elements_in_mid_gap": {"VASP_eV": 5.51, "dft_eV": 5.63, "difference_as_percent": 2.2}, "search_by_charge": {"+1": "It found no state more than 0.05 eV lower.", "−1": "It found no state more than 0.05 eV lower."}}}, "HSE06": {"method": {"name": "HSE06 supercell at one k-point, with the atoms relaxed from where r²SCAN left them after a search in PBEsol, and corrected for its size, with r²SCAN's changes of energy in a larger supercell of 130 atoms", "program": "Our DFT code, after the semilocal runs in VASP 6.6.1, with our own scripts for the search, the relaxations and the size correction", "known_error": "As it's run here, 19 levels of single donors were 0.10 eV from measured ones on average, or 32% of their mean depth. It gave no value for 1 more, which may be the harder ones. The tests of the method as it's run here weren't blind: the calculation, and our rules for which values count, were refined after results on those cases had been seen, though nothing was fitted to them. With an earlier build of VASP, no larger supercell and the atoms held, a blind test missed our pass mark on 20 donors, whose depths were 0.13 eV from measured ones on average (59% of the mean depth)."}, "values": {"host_band_gap_eV": 3.33, "stable_charges": null, "transition_levels": [{"charges": "+1/-1", "above_valence_band_eV": null, "below_conduction_band_eV": null}]}}, "DD-RSH-CAM": {"method": {"name": "DD-RSH-CAM supercell at one k-point, with the atoms relaxed from where r²SCAN left them after a search in PBEsol, and corrected for its size, with r²SCAN's changes of energy in a larger supercell of 130 atoms", "program": "Our DFT code, after the semilocal runs in VASP 6.6.1, with our own scripts for the search, the relaxations and the size correction", "known_error": "As it's run here, 20 levels of single donors were 0.15 eV from measured ones on average, or 50% of their mean depth, and mostly too deep. The tests of the method as it's run here weren't blind: the calculation, and our rules for which values count, were refined after results on those cases had been seen, though nothing was fitted to them. With an earlier build of VASP, no larger supercell and the atoms held, a blind test missed our pass mark on 17 donors, whose depths were 0.19 eV from measured ones on average (79% of the mean depth)."}, "values": {"host_band_gap_eV": 4.27, "stable_charges": null, "transition_levels": [{"charges": "+1/-1", "above_valence_band_eV": null, "below_conduction_band_eV": null}]}}}, "agreement": "This defect has settled charges or levels only in r²SCAN, so no other functional confirms them.", "formation_energy_from_the_elements_in_mid_gap": {"about": "The guest comes from its element at 0 K, and any atom that it replaces returns to its own, so no compound limits their chemical potentials. The Fermi level is in the middle of HSE06's gap, and each method has its own lowest charge there. The elements have r²SCAN's structures and magnetic orders in each method, but for weak moments and moves worth under 0.05 eV, and any change that r²SCAN found in a larger supercell is added in each. Unless it's noted otherwise, the r²SCAN and rev-vdW-DF2 values are VASP's, shifted by our DFT code's difference from it on single points in r²SCAN. The HSE06 value comes from the same code and supercells as its levels, with no dispersion forces. The rev-vdW-DF2 value comes from single points in VASP on r²SCAN's structures and spins, at each charge within 0.5 eV of the lowest in r²SCAN. HSE06's and rev-vdW-DF2's formation energies haven't been checked against measurements. HSE06's value rests on elemental Ti, and a hybrid is poorly suited to a metal with partly filled d bands.", "r²SCAN": {"program": "VASP, shifted towards our DFT code", "charge": 1, "energy_eV": 5.63}, "HSE06": {"program": "our DFT code", "charge": 1, "energy_eV": 5.54, "by_charge_with_fermi_level_at_valence_band_top_eV": {"+1": 3.88}}, "rev-vdW-DF2": {"program": "VASP, shifted towards our DFT code", "charge": 1, "energy_eV": 5.5}, "agreement": {"on_the_sign": "they agree", "spread_eV": 0.13, "spread_as_percent_of_the_mean_size": 2}}, "explaining_quantities": {"about": "These are for the first supercell, and the charges that came out stable, except those whose energy is only an estimate. Each functional relaxes from the last one's structure, and stops once it's predicted to gain under 8 meV more (16 in r²SCAN, after its first step), so distances may be a few hundredths of an Å off its own minimum, or still the last one's. One k-point can split bonds that should be equal, by as much as 6% for a soft centre in a narrow gap, and so a splitting of that size doesn't show a real distortion. A guest's move off its site may be false too. Orbitals are Kohn–Sham ones at the supercell's one k-point, which misses the band edges, and count from that functional's own valence-band top with no correction for the cell's charge, so they aren't transition levels. The nearest atoms needn't all be bonded.", "host_band_edges_on_r²SCAN's_structure_with_the_mean_potentials_aligned": {"r²SCAN": {"valence_band_top_eV": 0.0, "conduction_band_bottom_eV": 2.24}, "HSE06": {"valence_band_top_eV": -0.7, "conduction_band_bottom_eV": 2.63}}, "r²SCAN": {"moments_and_shares": "within VASP's atomic spheres", "nearest_atoms_of_the_replaced_atom_Å": {"O": [1.95, 1.95, 1.95, 1.95, 1.95, 1.95]}, "by_charge": {"+1": {"nearest_atoms_Å": {"O": [1.85, 1.85, 1.85, 1.85, 1.85, 1.85]}, "guest_off_its_site_Å": 0.0, "largest_move_of_a_host_atom_Å": 0.11, "the_cell's_moment_μB": 0, "highest_filled_orbital": {"eV": -0.12, "percent_on_the_guest": 0}, "lowest_empty_orbital": {"eV": 2.66, "percent_on_the_guest": 0}}, "-1": {"is_settled": false, "nearest_atoms_Å": {"O": [1.92, 2.02, 2.04, 2.07, 2.07, 2.2]}, "guest_off_its_site_Å": 0.1, "largest_move_of_a_host_atom_Å": 0.35, "the_cell's_moment_μB": 0, "highest_filled_orbital": {"eV": 1.52, "percent_on_the_guest": 24}, "lowest_empty_orbital": {"eV": 2.78, "percent_on_the_guest": 0}}}}, "HSE06": {"moments_and_shares": "Hirshfeld's and Voronoi's, in our DFT code", "nearest_atoms_of_the_replaced_atom_Å": {"O": [1.95, 1.95, 1.95, 1.95, 1.95, 1.95]}, "by_charge": {"+1": {"is_settled": false, "nearest_atoms_Å": {"O": [1.85, 1.85, 1.85, 1.85, 1.85, 1.85]}, "guest_off_its_site_Å": 0.0, "largest_move_of_a_host_atom_Å": 0.11, "the_cell's_moment_μB": 0, "highest_filled_orbital": {"eV": -0.1, "percent_on_the_guest": 0}, "lowest_empty_orbital": {"eV": 3.84, "percent_on_the_guest": 0}}, "-1": {"is_settled": false, "nearest_atoms_Å": {"O": [1.84, 1.84, 1.88, 2.28, 2.34, 2.35]}, "guest_off_its_site_Å": 0.25, "largest_move_of_a_host_atom_Å": 0.42, "the_cell's_moment_μB": 0, "highest_filled_orbital": {"eV": 1.53, "percent_on_the_guest": 29}, "lowest_empty_orbital": {"eV": 4.02, "percent_on_the_guest": 0}}}}, "DD-RSH-CAM": {"moments_and_shares": "Hirshfeld's and Voronoi's, in our DFT code", "nearest_atoms_of_the_replaced_atom_Å": {"O": [1.95, 1.95, 1.95, 1.95, 1.95, 1.95]}, "by_charge": {"+1": {"is_settled": false, "nearest_atoms_Å": {"O": [1.84, 1.84, 1.84, 1.84, 1.84, 1.85]}, "guest_off_its_site_Å": 0.0, "largest_move_of_a_host_atom_Å": 0.12, "the_cell's_moment_μB": 0, "highest_filled_orbital": {"eV": -0.08, "percent_on_the_guest": 0}, "lowest_empty_orbital": {"eV": 4.82, "percent_on_the_guest": 0}}, "-1": {"is_settled": false, "nearest_atoms_Å": {"O": [1.82, 1.83, 1.83, 2.33, 2.35, 2.38]}, "guest_off_its_site_Å": 0.29, "largest_move_of_a_host_atom_Å": 0.4, "the_cell's_moment_μB": 0, "highest_filled_orbital": {"eV": 1.76, "percent_on_the_guest": 32}, "lowest_empty_orbital": {"eV": 4.96, "percent_on_the_guest": 0}}}}}, "structure": {"host": {"relaxed_in": "r²SCAN", "relaxed_by": "our DFT code", "cell": {"a": 3.907}, "sites": [["Sr", "1a", 0, 0, 0], ["Ti", "1b", 0.5, 0.5, 0.5], ["O", "3c", 0, 0.5, 0.5]], "starting_structure": "a measured one from the Crystallography Open Database"}, "defect_in_r²SCAN": {"supercell_vectors_Å": [[3.907, 7.813, 3.907], [3.907, 3.907, -7.813], [-3.907, 7.813, -3.907]], "the_16_nearest_atoms_from_the_guest_by_charge_Å": {"+1": [["O", 0.01, -1.85, 0.0], ["O", 0.01, 0.0, -1.85], ["O", 0.0, 0.0, 1.85], ["O", -1.85, 0.0, 0.0], ["O", 0.0, 1.85, 0.0], ["O", 1.85, 0.0, 0.01], ["Sr", -1.94, -1.94, -1.94], ["Sr", -1.94, 1.94, -1.94], ["Sr", -1.94, -1.94, 1.95], ["Sr", -1.95, 1.94, 1.94], ["Sr", 1.95, 1.94, 1.95], ["Sr", 1.95, -1.95, 1.95], ["Sr", 1.95, -1.95, -1.94], ["Sr", 1.95, 1.94, -1.95], ["Ti", -0.01, 3.92, -0.01], ["Ti", 0.01, -3.92, 0.01]], "-1, not settled": [["O", -0.14, -1.9, -0.21], ["O", 2.02, -0.14, 0.08], ["O", 0.09, 0.24, -2.02], ["O", -2.06, 0.16, -0.08], ["O", -0.09, -0.22, 2.06], ["O", 0.14, 2.18, 0.28], ["Sr", 1.93, -1.86, -1.95], ["Sr", 1.94, -1.89, 1.97], ["Sr", -1.99, -1.84, -1.97], ["Sr", -2.0, -1.87, 1.95], ["Sr", 1.92, 2.07, -1.95], ["Sr", -1.98, 2.04, -1.94], ["Sr", -1.98, 2.05, 1.93], ["Sr", 1.96, 2.05, 1.98], ["Ti", -0.02, -3.84, 0.01], ["Ti", 3.89, 0.11, 0.0]]}}}, "notes": {"on all the methods": ["The perfect crystal gains by a distortion that a defect or a carrier set off in another calculation, so it is probably unstable at 0 K. These numbers count from the undistorted form, and a state whose cell has taken up that distortion comes out too low.", "Charges from +1 to −1 were calculated, in a supercell of 60 atoms whose images lie 9.6 Å apart. There, at one mean-value k-point, away from Γ, VASP relaxed 20 defect structures with PBEsol, and then, with r²SCAN, the best at each charge that the defect held. A relaxation stops, often at its first step in the second functional, once it is predicted to gain under 4 meV more in the first or 8 meV in the second (16 after its first step), and that gain is counted. One that runs out of steps may have up to 50 meV left. The size correction (after Kumagai and Oba) uses a static permittivity taken as over 200. In our DFT code's perturbation theory with r²SCAN a polar vibration is imaginary, at 91i cm⁻¹, so the crystal has no static permittivity of its own, and that vibration is taken as real and very soft. Of the structures in PBEsol, 8 began from random distortions, at charges of +1 and −1. Where PBEsol left other forms near the best there, the lowest few were relaxed in r²SCAN too. Last, two in PBEsol began from the best structure of a nearby charge. That stage found no clearly lower state that is counted.", "Only the nearest neighbours are listed, so longer bonds may be left out.", "Every value leaves out spin–orbit coupling, which in r²SCAN narrows the host's gap by 0.02 eV (1%).", "The host was relaxed with its symmetry kept. On a coarser k-mesh that both codes took, VASP's gap with the supercell's PAW files differs from our DFT code's in HSE06 by −0.077 eV (−2.3%), and in DD-RSH-CAM by −0.089 eV (−2.1%). The conduction-band bottom is set by our DFT code's gap, so depths below it from VASP's cells would change by as much against VASP's own.", "DD-RSH-CAM's share of exact exchange comes from the electronic permittivity in r²SCAN, and wasn't made self-consistent. Fitted to the screening in the random-phase approximation on r²SCAN's bands, its inverse range is 1.43 Å⁻¹.", "The search can still miss a lower structure. In 91 settled defects of a random sample, twelve further random starting structures at each charge that they held lowered the least energy at some Fermi level by over 0.1 eV in 11, in r²SCAN's first supercell. The median of those falls was 0.4 eV (17% of the gap), and the largest 1.9 eV. Counting unstable charges too, 27 of 424 states fell by over 0.1 eV. This record's values include no such further random structures.", "To scale any error here, 0.1 eV is 3% of this crystal's gap in HSE06. The tests and other runs of ours that the methods' notes cite mostly used earlier builds of the programs."], "on r²SCAN": ["Aligned by the mean electrostatic potential, HSE06's valence-band top lies 0.70 eV below r²SCAN's, and its conduction-band bottom 0.39 eV above r²SCAN's, whose gap is 2.24 eV with the supercell's settings. Unless it is said below, a deep level stays put while those edges move, so its depth changes by that edge's shift.", "With r²SCAN, VASP also relaxed the states that are stable or nearly so in a larger supercell, of 130 atoms whose images lie 12.4 Å apart, and corrected them likewise. That changed their energies by +0.05 eV at +1 and −0.01 eV at −1. The results include those changes, while the structures are the first cell's. Any other charge takes the change of the nearest one that was repeated. Counting from the valence-band top, the first cell alone gave (+1/0) shallow, under 0.01 eV from the conduction-band bottom by a hydrogen-like model. Not all of that is settled.", "At a charge of +1, it has 6 O at 1.85 Å, where Ti had 6 O at 1.95 Å. At a charge of −1, it has 6 O at 1.92 to 2.20 Å, where Ti had 6 O at 1.95 Å.", "At a charge of −1, but for the move of the conduction-band bottom to HSE06's, electrons are bound hardly more deeply than in the perfect crystal, if at all, and may lie on the host. So that charge isn't counted. Whether a charge more negative than +1 is stable isn't known, since that turns on an energy that this method can't give.", "These numbers aren't settled, and are only for information. With the Fermi level at the valence-band top, the formation energy came out at 4.91 eV at a charge of −1. Counted from the valence-band top, the runs put the level (+1/−1) at 3.31 eV.", "O₂ is taken as no richer than at 1000 K and 1 bar, and all else is at 0 K. With the Fermi level less than 1.71 eV above the valence-band top its energy is below zero, so it would form until it had pushed the Fermi level back.", "In such a compound of Ti, HSE06's gap may be too wide as well as too narrow, and the levels' depths err with it. The edges' error also passes into the formation energies of charged states, and of those with a shallow or localised carrier.", "The chemical potentials rest on energies at 0 K in r²SCAN, by our DFT code, of the elements, the host and any competing phases, each relaxed within its symmetry and searched for lower magnetic states in small cells. Those phases were picked from lists of known and predicted crystals by earlier calculations and learned potentials' estimates, so one may have been missed. Unmeasured cells that seem to be only the host with a little of the guest weren't counted.", "The potentials depend on a compound of which our lists have no measured structure. If it isn't really so stable, the defect would usually cost less."], "on HSE06": ["Our DFT code then relaxed the perfect cell and two of the defect's structures in HSE06, on the same lattice. The perfect cell's atoms hardly moved. The valence-band top is the perfect cell's highest level, moved by HSE06's step from its k-point to the true top, and the gap of 3.3 eV is HSE06's by our DFT code.", "The study in r²SCAN has these doubts. At a charge of −1, but for the move of the conduction-band bottom to HSE06's, electrons are bound hardly more deeply than in the perfect crystal, if at all, and may lie on the host. So that charge isn't counted. Whether a charge more negative than +1 is stable isn't known, since that turns on an energy that this method can't give. The hybrid started only from its structures, so a level beside a charge of −1 isn't settled here either.", "At each structure's end our DFT code searched for a lower electronic state, with the net spin free. The atoms were held in that search, so it can miss a state that is lower only once they have moved. For the states that count it found none more than 0.03 eV lower.", "With r²SCAN, VASP also relaxed the states that are stable or nearly so in a larger supercell, of 130 atoms whose images lie 12.4 Å apart, and corrected them likewise. That changed their energies by +0.05 eV at +1 and −0.01 eV at −1. HSE06 wasn't run in that cell, and its energies at those charges are given the same changes. Any other charge takes the change of the nearest one that was repeated.", "As the Fermi level rises through the gap, the defect's charge seems to go from +1 to −1. (+1/−1) isn't settled, and came out 3.25 eV above the valence-band top and 0.08 eV below the conduction-band bottom. It takes more than one electron at once, but there the charge 0 lies 0.08 eV higher by a hydrogen-like estimate, so near that a negative U isn't shown.", "Counting from the valence-band top, the study from r²SCAN's energies, in the same gap, has (+1/−1) at 3.30 eV. Not all of that study's levels are settled.", "At a charge of +1, it has 6 O at 1.85 Å, where Ti had 6 O at 1.95 Å. At a charge of −1, it has 3 O at 1.84 to 1.88 Å, where Ti had 6 O at 1.95 Å (of which 3 O are now 2.28 to 2.35 Å away), and lies 0.3 Å off the site.", "The defect's own relaxation in HSE06 gained 0.04 eV at +1 and 0.21 eV at −1.", "In such a compound of Ti, HSE06's gap may be too wide as well as too narrow, and the levels' depths err with it."], "on DD-RSH-CAM": ["Our DFT code then relaxed the perfect cell and two of the defect's structures in DD-RSH-CAM, on the same lattice. The perfect cell's atoms hardly moved. The valence-band top is the perfect cell's highest level, moved by DD-RSH-CAM's step from its k-point to the true top, and the gap of 4.3 eV is DD-RSH-CAM's by our DFT code. DD-RSH-CAM's share of exact exchange falls from 100% at short range to 18% at long range, which is the inverse of the crystal's electronic permittivity, and is half way between at 0.3 Å. Where a band edge is made of d levels whose shell isn't full, DD-RSH-CAM's gap can be far too wide: by 1 to 3 eV in the monoxides from MnO to NiO (Liu et al., 2020, J. Phys.: Condens. Matter 32, 015502). In our tests it is 0.7 eV too wide in TiO₂, whose shell is empty, and in LiCoO₂, whose cobalt has no moment, it is 6.5 eV where HSE06 gives 4.2.", "The study in r²SCAN has these doubts. At a charge of −1, but for the move of the conduction-band bottom to HSE06's, electrons are bound hardly more deeply than in the perfect crystal, if at all, and may lie on the host. So that charge isn't counted. Whether a charge more negative than +1 is stable isn't known, since that turns on an energy that this method can't give. The hybrid started only from its structures, so a level beside a charge of −1 isn't settled here either.", "At each structure's end our DFT code searched for a lower electronic state, with the net spin free. The atoms were held in that search, so it can miss a state that is lower only once they have moved. For the states that count it found none more than 0.03 eV lower.", "With r²SCAN, VASP also relaxed the states that are stable or nearly so in a larger supercell, of 130 atoms whose images lie 12.4 Å apart, and corrected them likewise. That changed their energies by +0.05 eV at +1 and −0.01 eV at −1. DD-RSH-CAM wasn't run in that cell, and its energies at those charges are given the same changes. Any other charge takes the change of the nearest one that was repeated.", "As the Fermi level rises through the gap, the defect's charge seems to go from +1 to −1. (+1/−1) isn't settled, and came out 3.82 eV above the valence-band top and 0.45 eV below the conduction-band bottom. It takes more than one electron at once (negative U), and there the charge 0 lies 0.45 eV higher by a hydrogen-like estimate.", "Counting from the valence-band top, the study from r²SCAN's energies, in HSE06's gap of 3.3 eV, has (+1/−1) at 3.30 eV. That puts (+1/−1) 0.03 eV below HSE06's conduction-band bottom. Not all of that study's levels are settled.", "At a charge of +1, it has 6 O at 1.84 Å, where Ti had 6 O at 1.95 Å. At a charge of −1, it has 3 O at 1.83 Å, where Ti had 6 O at 1.95 Å (of which 3 O are now 2.33 to 2.38 Å away), and lies 0.3 Å off the site.", "The defect's own relaxation in DD-RSH-CAM gained 0.07 eV at +1 and 0.39 eV at −1."]}, "run_times": ["HSE06 single point, with a search for lower states, in our DFT code (60 atoms): 207 s on 8 vCPUs (AMD EPYC).", "HSE06 relaxation, with a search for lower states, in our DFT code, 3 runs (60 atoms): 83 to 2,024 s each on 8 vCPUs (AMD EPYC, Intel Xeon).", "HSE06 band edges of the host in our DFT code (5 atoms): 6 s on 16 vCPUs (AMD EPYC).", "DD-RSH-CAM single point, with a search for lower states, in our DFT code (60 atoms): 386 s on 8 vCPUs (AMD EPYC).", "DD-RSH-CAM relaxation, with a search for lower states, in our DFT code, 4 runs (60 atoms): 120 to 1,337 s each on 8 vCPUs (AMD EPYC, Intel Xeon).", "DD-RSH-CAM band edges of the host in our DFT code (5 atoms): 7 s on 16 vCPUs (AMD EPYC).", "HSE06 single point of a reference in our DFT code, 2 runs (2 atoms): 37 to 57 s each on 8 vCPUs (AMD EPYC).", "r²SCAN single point, with a search for lower states, in our DFT code, 3 runs (60 atoms): 43 to 146 s each on 8 vCPUs (AMD EPYC, Intel Xeon).", "r²SCAN single point of a reference in our DFT code, 2 runs (2 atoms): 6 s each on 8 vCPUs (AMD EPYC)."]}